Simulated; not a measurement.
{"formula": "CoAl", "space_group": "Pm-3m", "property": "relaxed structure and ground state", "method": {"name": "vdW-DF3-opt2", "program": "VASP 6.6.1", "in_general": "The crystal is relaxed with density functional theory in VASP, a plane-wave PAW code, using vdW-DF3-opt2, a nonlocal van der Waals functional, with spin. DFT starts from a learned potential's guess (PET-MAD or PET-OMat) where that lies near the starting structure, and from the starting structure too where the guess goes far. A few collinear magnetic orders are tried wherever a moment survives, and the relaxation keeps the starting symmetry unless such an order lowers it. All this is at 0 K, for perfectly ordered crystals, without zero-point energy, spin–orbit coupling or a Hubbard U. VASP gives the energies, forces and stresses, and our own optimiser moves the atoms and the cell, with the stress corrected for the finite cutoff."}, "structure": {"cell": {"a": 2.834}, "sites": [["Co", "1a", 0, 0, 0], ["Al", "1b", 0.5, 0.5, 0.5]], "relaxed_in": "vdW-DF3-opt2", "starting_structure": "a calculated one from the Open Quantum Materials Database", "before_relaxation": {"space_group": "Pm-3m", "cell": {"a": 2.82}, "sites": [["Co", "1a", 0, 0, 0], ["Al", "1b", 0.5, 0.5, 0.5]]}}, "values": {"volume_Å3_per_atom": 11.38, "density_g_per_cm3": 6.27, "formation_energy_eV_per_atom": -0.616, "band_gap_eV": 0.0, "magnetic_order": "none"}, "notes_on_the_results": {"notes": ["Relaxed CoAl: space group Pm-3m, 2 atoms in the primitive cell, 11.38 Å³ per atom, 6.27 g/cm³", "Neighbours: Co has 8 Al at 2.45 Å and 6 Co at 2.83 Å. Al has 8 Co at 2.45 Å and 6 Al at 2.83 Å.", "Formation energy: −0.616 eV per atom, from ferromagnetic hcp Co (space group P6_3/mmc) and fcc Al (space group Fm-3m).", "Magnetism: no moments. No lower state came from starting with parallel or opposed spins.", "Band gap (vdW-DF3-opt2): none, so it is a metal. The density of states at the Fermi level, averaged over about 0.1 eV, is 0.37 per eV per atom."]}, "run_times": {"this_calculation": ["VASP, vdW-DF3-opt2 single point, 9 runs (light settings): from 8 s (2 atoms, 13×13×13 k-mesh) to 32 s (4 atoms, 1,024 k-points, spin-polarised) on 16 vCPUs, summing to 2.7 min.", "The learned potential PET-OMat, finite-difference Hessian to precondition DFT's relaxation, 2 runs (2 atoms): 10 s each on 4 vCPUs (AMD EPYC).", "VASP, vdW-DF3-opt2 relaxation, 2 runs (2 atoms): 20 s (2,048 k-points, 2 steps) and 36 s (4,394 k-points, 3 steps) on 16 vCPUs.", "VASP, vdW-DF3-opt2 single point with band energies (2 atoms, 2,048 k-points, bands at 176 k-points): 15 s on 16 vCPUs (AMD EPYC).", "Together these used 64 vCPU-minutes."]}}